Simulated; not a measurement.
{"material": "amorphous SiO₂/largely crystalline HfO₂ with an oxide layer of 50% Ga and 50% Nb", "family": "dipole layers between amorphous silica and largely crystalline hafnia", "design": {"dopant": "Ga", "codopant": "Nb", "share": 50}, "added_cations_1e14_per_cm2": {"Ga": 3.63, "Nb": 3.63}, "method": "Learned potentials made this structure. NEP89 quenched the two films, and PET-MAD relaxed them, and then, with every mass set to 25 u, melted the middle of the stack at 5000 K, held it at 3200 K for 4.5 ps, cooled it to 1400 K in 9 ps and then to 100 K, and relaxed it. r²SCAN at 500 eV (PAW, Γ point, dipole correction) then relaxed it for up to 12 steps, towards 0.12 eV/Å. Atoms tagged 0 stayed where the potentials put them, and those tagged 2 moved as one body. The undoped stacks' and crystalline oxides' values were calculated beforehand in the DFT code, with the same PAW files. A threshold shift is the vacuum step of a blank, which is the same stack with a layer of HfO₂, less this stack's.", "check_against_measurements": "This method missed its check: for six elements, differences between mean shifts were 0.32 V off, where 0.25 was allowed and predicting no change gives 0.44. That supports a large change's direction, and not its size. The other quantities are unchecked. No measured shift was compared for Ga. No measured shift was compared for Nb.", "limits": "There is no silicon channel, gate metal or fixed charge, and the layer was put at the interface by hand. The potentials have no explicit long-range electrostatics. PET-MAD's energies favour large dipoles more than r²SCAN's do, so it probably exaggerates differences between layers. The slab's free faces can set its gap. The melt's height is fixed by an assumed volume for each oxide, which the added thickness mostly repeats.", "note": "This is one small glass. Its step scatters from glass to glass by 0.6 to 1.2 V, depending on the layer, so only the mean of many is a prediction. A state's shares are as the DFT code divides it among the atoms, and another division would give other shares.", "zero_of_the_shifts": "The blank only adds HfO₂ to HfO₂, which should shift nothing, yet its vacuum step lies 0.26 ± 0.05 V from that of the stack with no layer, for an unknown cause. So the zero of these shifts is unsure by about that much, and those from the blank were mostly more negative than the measured ones. This layer's mean shift is negative from the blank and positive from the stack with no layer, so the calculation doesn't show which way it moves a threshold.", "threshold_shift_of_all_cells_V": {"mean": -0.053, "standard_error": 0.07, "cells": 127, "mean_from_the_stack_with_no_layer": 0.209}, "r2SCAN": {"vacuum_step_hafnia_less_silica_eV": -1.956, "slab_gap_eV": 3.159, "highest_filled_state_shares": {"O": 0.96, "Si": 0.03, "Hf": 0.0, "Ga": 0.01, "Nb": 0.0}, "lowest_empty_state_shares": {"O": 0.31, "Si": 0.0, "Hf": 0.05, "Ga": 0.0, "Nb": 0.64}, "threshold_shift_V": 0.127, "largest_force_left_eV_per_angstrom": 0.099, "dopants": {"Ga": {"effective_coordination_number": 3.89, "oxygen_bond_angstrom": 1.843, "share_of_its_oxygens_on_Si": 0.47, "share_of_its_oxygens_on_Hf": 0.47}, "Nb": {"effective_coordination_number": 4.74, "oxygen_bond_angstrom": 1.926, "share_of_its_oxygens_on_Si": 0.29, "share_of_its_oxygens_on_Hf": 0.67}}, "Si_O_Si_bridges": 41, "oxygens_on_one_Si": 14, "O_O_bonds": 0}, "structure_from_the_learned_potentials": {"cell_angstrom": [10.5, 10.5, 29.0], "elements": "O O Si O O Si O O O O Si Si O Si O O Si Si Si O Si O O O Si Si O O O O Si Si O O O O Si O O O O O Si O Si Si O Si O O O O Si O O O O O O O O Si O Si Si Si O O Si O O O O O Hf O O O O O O Hf Hf Hf Hf O Hf Hf O O O O O O O Hf O Hf O O O O O O Hf O Hf Hf O O Hf O Hf O O O O O Hf Hf Hf O O Hf O O O Hf O O O Hf Hf O O Hf O O O O Hf Hf O O O O O O O O Ga Nb O O Ga O O O O Nb Ga O Nb O O O Ga Nb", "tags": "100111001101111001110010100101000110100000010100001100010110011111110101211221212111122111112222212112211222112221221111111122221112212212112222111111111111111111111111", "positions_angstrom": [[2.218, 7.371, 10.018], [4.109, 6.675, 7.28], [1.584, 4.051, 7.804], [9.009, 8.477, 12.011], [8.001, 6.846, 10.135], [2.004, 5.8, 10.361], [2.352, 7.379, 5.527], [8.678, 5.124, 7.421], [2.823, 2.196, 9.773], [8.939, 3.085, 9.465], [1.629, 8.667, 6.248], [7.639, 5.695, 14.637], [9.851, 7.665, 14.648], [1.47, 8.657, 9.434], [6.605, 9.411, 19.793], [1.655, 8.47, 7.874], [7.398, 9.168, 8.337], [0.721, 7.463, 15.493], [8.412, 1.617, 13.416], [3.677, 5.548, 13.069], [3.836, 0.393, 6.105], [2.869, 3.189, 7.336], [1.864, 7.088, 14.369], [0.127, 3.354, 7.639], [2.063, 5.79, 13.359], [7.943, 5.652, 6.057], [7.91, 9.407, 5.237], [10.395, 8.484, 9.872], [6.96, 10.434, 7.416], [7.574, 7.06, 13.771], [5.672, 6.67, 7.7], [6.789, 10.482, 5.796], [5.194, 10.15, 5.555], [2.291, 10.061, 9.674], [5.13, 9.557, 16.576], [5.534, 3.272, 6.462], [8.872, 8.239, 10.424], [0.074, 8.82, 5.76], [6.182, 8.06, 8.396], [6.534, 6.389, 6.369], [7.602, 4.289, 5.184], [2.514, 9.981, 5.854], [3.943, 3.288, 6.106], [4.624, 0.843, 10.389], [9.007, 8.393, 5.962], [3.828, 2.136, 11.117], [3.984, 0.674, 7.711], [2.973, 6.073, 6.274], [8.116, 2.613, 7.087], [3.692, 1.853, 5.352], [9.621, 4.307, 11.701], [1.344, 4.745, 9.329], [9.042, 3.619, 7.935], [3.614, 4.779, 5.452], [7.008, 1.477, 5.151], [5.66, 6.09, 11.348], [8.846, 6.849, 5.41], [3.485, 5.208, 10.44], [7.194, 4.338, 10.645], [8.65, 8.45, 7.561], [5.913, 5.393, 8.668], [3.402, 0.718, 9.258], [7.936, 2.284, 12.003], [8.478, 3.454, 10.974], [4.448, 5.05, 11.701], [6.726, 5.766, 10.146], [7.78, 2.028, 14.973], [4.719, 3.421, 11.645], [7.038, 2.917, 5.921], [7.938, 9.442, 9.817], [1.665, 5.462, 7.026], [2.94, 1.668, 12.361], [0.428, 5.898, 23.842], [1.407, 9.493, 19.997], [2.503, 4.059, 19.731], [8.068, 7.639, 21.834], [5.348, 0.643, 22.029], [7.601, 6.094, 16.2], [8.113, 2.387, 23.788], [3.933, 9.408, 20.186], [0.423, 2.398, 23.847], [2.548, 7.631, 19.795], [0.091, 5.84, 18.384], [0.004, 9.364, 18.536], [5.122, 5.866, 18.459], [0.421, 9.4, 23.849], [6.82, 4.138, 23.415], [7.764, 7.651, 19.741], [3.951, 5.902, 20.147], [10.35, 2.121, 16.301], [6.668, 5.94, 19.927], [8.93, 4.604, 14.612], [8.068, 4.136, 21.83], [8.113, 9.384, 23.794], [5.347, 4.143, 22.025], [1.57, 7.649, 23.42], [0.098, 0.646, 22.031], [2.602, 0.621, 19.744], [2.818, 7.654, 21.833], [8.981, 7.86, 18.045], [9.204, 2.447, 20.095], [8.068, 0.635, 21.835], [5.347, 7.646, 22.027], [6.693, 2.372, 19.934], [5.222, 2.414, 18.526], [0.096, 7.648, 22.033], [4.232, 2.394, 22.314], [6.819, 7.639, 23.418], [8.942, 3.779, 17.785], [3.61, 3.351, 14.714], [1.568, 0.648, 23.423], [8.117, 5.883, 23.788], [9.484, 2.393, 22.317], [4.011, 0.628, 18.317], [5.671, 2.392, 23.842], [2.864, 9.4, 23.793], [1.007, 4.054, 18.248], [1.416, 2.257, 19.899], [7.79, 4.148, 19.628], [6.33, 0.533, 15.756], [10.461, 2.283, 18.437], [6.336, 4.199, 18.22], [3.947, 2.37, 20.211], [7.802, 0.628, 19.673], [2.819, 4.146, 21.829], [2.869, 5.898, 23.784], [2.866, 2.401, 23.791], [9.486, 5.892, 22.316], [4.648, 5.664, 16.43], [0.822, 8.942, 16.336], [3.923, 7.755, 18.306], [9.482, 9.395, 22.32], [6.817, 0.638, 23.42], [0.434, 6.223, 16.46], [5.675, 5.892, 23.839], [4.236, 5.895, 22.311], [9.18, 5.838, 19.951], [0.098, 4.143, 22.031], [1.472, 5.81, 19.966], [9.178, 9.333, 20.185], [1.573, 4.146, 23.418], [4.231, 9.396, 22.318], [5.67, 9.391, 23.846], [2.818, 0.652, 21.836], [9.939, 2.139, 13.622], [6.367, 4.69, 14.319], [6.373, 7.661, 18.072], [3.858, 4.04, 18.272], [7.608, 9.26, 15.595], [5.524, 2.49, 16.43], [8.894, 3.248, 15.944], [8.606, 8.794, 13.803], [5.108, 0.782, 14.337], [10.082, 10.15, 14.44], [10.289, 3.918, 13.304], [2.22, 0.773, 14.99], [1.169, 0.543, 17.88], [1.38, 5.924, 11.872], [6.515, 0.691, 17.978], [5.013, 4.12, 15.534], [7.646, 7.816, 16.704], [9.194, 0.534, 18.241], [5.086, 9.387, 18.394], [1.294, 4.533, 14.012], [1.012, 7.62, 18.507], [7.867, 0.082, 13.376], [3.549, 1.614, 14.023], [0.648, 0.397, 15.703]]}, "structure_after_r2SCAN": {"cell_angstrom": [10.5, 10.5, 29.0], "elements": "O O Si O O Si O O O O Si Si O Si O O Si Si Si O Si O O O Si Si O O O O Si Si O O O O Si O O O O O Si O Si Si O Si O O O O Si O O O O O O O O Si O Si Si Si O O Si O O O O O Hf O O O O O O Hf Hf Hf Hf O Hf Hf O O O O O O O Hf O Hf O O O O O O Hf O Hf Hf O O Hf O Hf O O O O O Hf Hf Hf O O Hf O O O Hf O O O Hf Hf O O Hf O O O O Hf Hf O O O O O O O O Ga Nb O O Ga O O O O Nb Ga O Nb O O O Ga Nb", "tags": "100111001101111001110010100101000110100000010100001100010110011111110101211221212111122111112222212112211222112221221111111122221112212212112222111111111111111111111111", "positions_angstrom": [[2.192, 7.281, 10.033], [4.109, 6.675, 7.28], [1.584, 4.051, 7.804], [9.098, 8.312, 11.957], [8.087, 6.775, 10.034], [2.106, 5.704, 10.374], [2.352, 7.379, 5.527], [8.678, 5.124, 7.421], [2.886, 2.08, 9.82], [8.957, 2.974, 9.431], [1.629, 8.667, 6.248], [8.007, 5.24, 14.542], [10.237, 7.249, 14.485], [1.506, 8.595, 9.436], [6.963, 8.847, 19.684], [1.655, 8.47, 7.874], [7.398, 9.168, 8.337], [1.001, 6.981, 15.466], [8.627, 1.34, 13.381], [3.922, 5.257, 13.015], [3.836, 0.393, 6.105], [2.869, 3.189, 7.336], [2.224, 6.64, 14.452], [0.127, 3.354, 7.639], [2.334, 5.428, 13.345], [7.943, 5.652, 6.057], [7.91, 9.407, 5.237], [10.425, 8.484, 9.835], [6.96, 10.434, 7.416], [7.95, 6.638, 13.729], [5.672, 6.67, 7.7], [6.789, 10.482, 5.796], [5.194, 10.15, 5.555], [2.367, 9.964, 9.707], [5.546, 9.033, 16.472], [5.534, 3.272, 6.462], [8.916, 8.175, 10.355], [0.074, 8.82, 5.76], [6.182, 8.06, 8.396], [6.534, 6.389, 6.369], [7.602, 4.289, 5.184], [2.514, 9.981, 5.854], [3.943, 3.288, 6.106], [4.735, 0.707, 10.304], [9.007, 8.393, 5.962], [3.987, 1.992, 11.07], [3.984, 0.674, 7.711], [2.973, 6.073, 6.274], [8.116, 2.613, 7.087], [3.692, 1.853, 5.352], [9.788, 4.065, 11.677], [1.407, 4.672, 9.349], [9.042, 3.619, 7.935], [3.614, 4.779, 5.452], [7.008, 1.477, 5.151], [5.784, 6.006, 11.31], [8.846, 6.849, 5.41], [3.609, 5.166, 10.371], [7.352, 4.29, 10.67], [8.65, 8.45, 7.561], [5.913, 5.393, 8.668], [3.449, 0.621, 9.256], [8.076, 2.076, 12.01], [8.572, 3.294, 10.972], [4.614, 4.906, 11.586], [6.83, 5.688, 10.101], [8.071, 1.76, 14.964], [4.898, 3.292, 11.457], [7.038, 2.917, 5.921], [7.954, 9.392, 9.827], [1.665, 5.462, 7.026], [3.193, 1.486, 12.36], [0.784, 5.31, 23.753], [1.778, 8.914, 19.907], [2.896, 3.48, 19.638], [8.424, 7.051, 21.744], [5.704, 0.056, 21.939], [7.934, 5.57, 16.123], [8.468, 1.799, 23.699], [4.301, 8.83, 20.095], [0.778, 1.81, 23.758], [2.907, 7.048, 19.7], [0.455, 5.22, 18.309], [0.373, 8.789, 18.457], [5.498, 5.284, 18.376], [0.777, 8.812, 23.759], [7.176, 3.55, 23.326], [8.127, 7.087, 19.657], [4.316, 5.327, 20.058], [10.7, 1.622, 16.226], [7.035, 5.354, 19.837], [9.333, 4.206, 14.542], [8.424, 3.548, 21.741], [8.468, 8.796, 23.705], [5.703, 3.556, 21.936], [1.926, 7.061, 23.33], [0.454, 0.058, 21.942], [2.972, 0.043, 19.655], [3.174, 7.067, 21.743], [9.312, 7.342, 17.966], [9.576, 1.887, 20.0], [8.424, 0.047, 21.746], [5.703, 7.059, 21.938], [7.069, 1.812, 19.858], [5.609, 1.818, 18.438], [0.451, 7.06, 21.943], [4.588, 1.806, 22.225], [7.174, 7.051, 23.329], [9.395, 3.347, 17.737], [4.061, 2.94, 14.626], [1.924, 0.06, 23.333], [8.473, 5.295, 23.699], [9.839, 1.805, 22.228], [4.386, 0.041, 18.229], [6.027, 1.804, 23.753], [3.22, 8.812, 23.704], [1.452, 3.474, 18.125], [1.785, 1.691, 19.834], [8.155, 3.586, 19.537], [6.695, 0.05, 15.582], [10.851, 1.737, 18.372], [6.742, 3.614, 18.08], [4.317, 1.775, 20.118], [8.175, 0.062, 19.568], [3.175, 3.558, 21.74], [3.225, 5.311, 23.694], [3.222, 1.814, 23.702], [9.841, 5.304, 22.227], [5.058, 5.124, 16.358], [1.11, 8.435, 16.321], [4.276, 7.193, 18.203], [9.837, 8.807, 22.231], [7.173, 0.051, 23.33], [0.634, 5.726, 16.388], [6.031, 5.304, 23.75], [4.592, 5.307, 22.222], [9.552, 5.278, 19.877], [0.453, 3.555, 21.942], [1.838, 5.212, 19.882], [9.534, 8.752, 20.104], [1.929, 3.558, 23.328], [4.587, 8.808, 22.229], [6.026, 8.804, 23.757], [3.174, 0.065, 21.747], [10.187, 1.763, 13.48], [6.75, 4.234, 14.2], [6.724, 7.08, 18.002], [4.269, 3.467, 18.197], [7.98, 8.747, 15.567], [5.815, 1.871, 16.354], [9.324, 2.856, 15.872], [8.927, 8.408, 13.8], [5.418, 0.297, 14.215], [10.419, 9.737, 14.405], [10.603, 3.528, 13.161], [2.578, 0.304, 14.93], [1.557, 0.013, 17.816], [1.574, 5.724, 11.922], [6.92, 0.151, 17.894], [5.486, 3.591, 15.485], [7.982, 7.278, 16.636], [9.595, -0.022, 18.163], [5.454, 8.812, 18.279], [1.624, 4.09, 13.889], [1.359, 7.026, 18.44], [8.091, -0.214, 13.532], [3.883, 1.192, 13.957], [1.025, -0.096, 15.68]]}, "run_times": ["melt and quench of 2 cells with the learned potential PET-MAD, 64 runs (168 atoms): 3,096 to 5,842 s each on 4 vCPUs (AMD EPYC, Intel Xeon).", "r²SCAN relaxation, 127 runs (168 atoms): 116 to 860 s each on 16 vCPUs (AMD EPYC, Intel Xeon).", "HSE06 single point, 4 runs (168 atoms): 423 to 811 s each on 16 vCPUs (AMD EPYC, Intel Xeon)."]}